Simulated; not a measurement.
{"formula": "WMo2S6", "space_group": "P3m1", "property": "Seebeck coefficient against doping and temperature", "of": {"carriers": "holes"}, "method": {"name": "Boltzmann equation at a constant relaxation time, on HSE06's bands with spin–orbit coupling, as our own script fitted them to its levels and r²SCAN's", "program": "The DFT code and BoltzTraP2 26.3.1", "known_error": "In our only tests with gaps over 1 eV in r²SCAN, on three oxides and TiCoSb, whose gaps reach 2.2 eV, it fell short of all 14 measured coefficients, typically by a third. Our checks add no k-points between the lines that a note describes, so a value can occasionally be off by several times what they show, above all where many bands cross near an edge, as in a supercell."}, "notes": ["Each mass is that of one parabolic band with as many holes and the same conductivity or Seebeck coefficient.", "The values without an axis are for grains of all orientations side by side.", "While one sign of carrier conducts, the coefficient depends on how the relaxation time changes with energy, and not on its length. The second set of values has scattering in proportion to the density of states, which in doped crystals missed measurements by more, nearly always falling short, and sometimes had the wrong sign.", "Doping only moves the Fermi level in the static crystal's bands, which is crude at 10²¹ per cm³. Phonon drag and polarons are left out, and whether the crystal can be so doped or so heated isn't calculated."], "caution": "The crystal's structure or ground state is in some doubt; see the notes after the results.", "structure": {"cell": {"a": 3.171, "c": 19.266}, "sites": [["W", "1a", 0, 0, 0], ["Mo", "1a", 0, 0, 0.3538], ["Mo", "1b", "1/3", "2/3", 0.6765], ["S", "1a", 0, 0, 0.5958], ["S", "1a", 0, 0, 0.7573], ["S", "1b", "1/3", "2/3", 0.0811], ["S", "1b", "1/3", "2/3", 0.273], ["S", "1b", "1/3", "2/3", 0.4346], ["S", "1b", "1/3", "2/3", 0.9189]], "relaxed_in": "r²SCAN+rVV10", "starting_structure": "a calculated one from the Alexandria database"}, "values": {"net_doping_per_cm3": [1e+18, 1e+19, 1e+20, 1e+21], "seebeck_coefficient_microvolt_per_K": {"300 K": [455, 260, 92, 26], "600 K": [546, 349, 168, 52], "900 K": [607, 410, 223, 80]}, "seebeck_coefficient_with_scattering_by_density_of_states_microvolt_per_K": {"300 K": [413, 221, 77, 10], "600 K": [504, 308, 128, 22], "900 K": [554, 356, 168, 34]}, "seebeck_coefficient_by_axis_microvolt_per_K": {"a": {"300 K": [466, 272, 102, 27], "600 K": [556, 359, 173, 55], "900 K": [612, 415, 225, 83]}, "c": {"300 K": [415, 216, 22, 20], "600 K": [485, 288, 118, 34], "900 K": [568, 373, 208, 54]}}, "conductivity_over_relaxation_time_1e18_per_ohm_m_s": {"300 K": [0.033, 0.33, 2.9, 31], "600 K": [0.03, 0.3, 2.9, 30], "900 K": [0.029, 0.29, 2.9, 29]}, "conductivity_over_relaxation_time_by_axis_1e18_per_ohm_m_s": {"a": {"300 K": [0.039, 0.39, 3.8, 40], "600 K": [0.039, 0.39, 3.9, 39], "900 K": [0.039, 0.39, 4.0, 38]}, "c": {"300 K": [0.022, 0.2, 1.0, 13], "600 K": [0.013, 0.12, 0.82, 11], "900 K": [0.0098, 0.096, 0.81, 8.9]}}, "undoped_seebeck_coefficient_microvolt_per_K": {"900 K": -124}, "undoped_seebeck_coefficient_with_scattering_by_density_of_states_microvolt_per_K": {"900 K": 484}, "undoped_seebeck_coefficient_by_axis_microvolt_per_K": {"a": {"900 K": -159}, "c": {"900 K": 328}}, "undoped_conductivity_over_relaxation_time_1e18_per_ohm_m_s": {"900 K": 0.0011}, "undoped_conductivity_over_relaxation_time_by_axis_1e18_per_ohm_m_s": {"a": {"900 K": 0.0015}, "c": {"900 K": 0.00023}}, "undoped_carriers_of_each_sign_per_cm3": {"900 K": 1.7e+16}, "fermi_level_below_the_valence_band_top_eV": {"300 K": [-0.07, -0.01, 0.09, 0.42], "600 K": [-0.2, -0.08, 0.07, 0.42], "900 K": [-0.35, -0.17, 0.03, 0.4]}, "conductivity_mass_in_electron_masses": {"300 K": [0.85, 0.86, 0.97, 0.92], "600 K": [0.93, 0.94, 0.98, 0.95], "900 K": [0.96, 0.96, 0.97, 0.99]}, "seebeck_mass_in_electron_masses": {"300 K": [0.74, 0.74, 0.71, 0.87], "600 K": [0.75, 0.75, 0.78, 0.88], "900 K": [0.81, 0.81, 0.84, 0.93]}, "highest_power_factor_over_relaxation_time_1e10_W_per_m_K2_s": {"300 K": 3.8, "600 K": 11, "900 K": 21}, "doping_at_that_power_factor_per_cm3": {"300 K": 5e+20, "600 K": 5e+20, "900 K": 5e+20}, "seebeck_coefficient_at_that_power_factor_microvolt_per_K": {"300 K": 51, "600 K": 89, "900 K": 116}, "with_a_coefficient_of_at_least_100_microvolt_per_K": {"highest_power_factor_over_relaxation_time_1e10_W_per_m_K2_s": {"300 K": 2.9, "600 K": 11}, "doping_at_that_power_factor_per_cm3": {"300 K": 4e+19, "600 K": 4e+20}, "seebeck_coefficient_at_that_power_factor_microvolt_per_K": {"300 K": 155, "600 K": 101}}, "gap_of_these_bands_eV": 1.45}, "ground_state": {"method": "r²SCAN+rVV10", "program": "dft", "energy_above_hull_meV_per_atom": 8, "magnetic_order": "none"}, "notes_on_the_results": {"notes": ["The bands are r²SCAN's, corrected by a fit to HSE06's own levels at 41 k-points. Near the edges the fit misses a point that is left out of it by about 5 meV, on average.", "The bands have a gap of 1.45 eV, against a gap of 1.07 eV in r²SCAN with spin–orbit coupling.", "The sums count the calculated bands' states within 1.2 eV of the band edges, with BoltzTraP2's limit on the Fermi function's argument (fd._FD_XMAX) set to 60. For the second set, our script finds the mean squared velocity at each energy in bins of 0.005 meV, on up to eight randomly shifted k-meshes.", "BoltzTraP2 interpolated the bands from 392 k-points that symmetry leaves distinct, and misses further points near the edges by about 1 meV. The crystal's lattice planes lie up to 19.3 Å apart, so each k-point near a band edge was put on a line of 16 across the zone, at right angles to those planes. As a check, the sums were repeated with lines of half as many, and with a Fourier series that is smoother from one line to the next, each time with other random shifts. That changes the given tables of Seebeck coefficients and conductivities by 2% or less, with a coefficient's size taken as at least 86 μV/K and at most 500.", "The undoped values hang on the gap, and the coefficient above all on the assumption that electrons and holes have the same relaxation time. At 900 K the two sets disagree even in its sign, so the bands alone don't settle it. At 900 K they hold only for a perfect crystal, since a real one's defects can outnumber so few carriers. At 300 and 600 K so few carriers cross the gap that they aren't given.", "The highest power factor is sought among the dopings of 10¹⁷ to 10²¹ per cm³ that give the coefficient the carriers' own sign, and leave the Fermi level within 0.5 eV of the gap. At 300 and 600 K its coefficient is under 100 μV/K in size, so the carriers' own conduction of heat would leave a poor thermoelectric.", "The remaining notes are on the crystal's structure and ground state.", "At its size, the gap in r²SCAN+rVV10 is typically 20 to 40% too narrow, by our tests, and can be under half the real one."]}, "run_times": {"this_property": ["r²SCAN single point, 2 runs (9 atoms): 6 s (98 k-points) and 19 s (288 k-points) on 4 vCPUs (AMD EPYC).", "r²SCAN single point with band energies, 2 runs (9 atoms, 98 k-points): 8 s (bands at 23 k-points) and 24 s (bands at 72 k-points) on 4 vCPUs (AMD EPYC).", "r²SCAN+SOC single point with band energies, 3 runs (9 atoms, 98 k-points): from 8 s (bands at 10 k-points) to 18 s (bands at 89 k-points) on 16 vCPUs (AMD EPYC), summing to 38 s.", "r²SCAN+SOC single point with band energies (9 atoms, 98 k-points, bands at 7 k-points): 49 s on 4 vCPUs (Intel Xeon).", "Gaussian-process model of a hybrid's correction to the bands, 3 runs: 1 s each on 4 vCPUs (AMD EPYC), summing to 3 s.", "HSE06+SOC single point with band energies, 2 runs (9 atoms, 36 k-points, light settings): 2.2 min (bands at 15 k-points) and 2.5 min (bands at 19 k-points) on 16 vCPUs (AMD EPYC).", "r²SCAN+SOC single point with band energies, 2 runs (9 atoms, 98 k-points, bands at 157 k-points): 50 to 91 s each on 16 vCPUs (Intel Xeon).", "BoltzTraP2, band interpolation and Boltzmann transport, 3 runs (9 atoms, 18 bands): from 53 s (200 irreducible k-points) to 97 s (392 irreducible k-points) on 4 vCPUs (Intel Xeon), summing to 4.0 min.", "Together these used 2.4 vCPU-hours."]}}